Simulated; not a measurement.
{"material": "amorphous Ni₅₀Al₂₉B₁₂Si₉", "nominal_atomic_percent": {"Al": 29.0, "B": 12.0, "Ni": 50.0, "Si": 9.0}, "how_its_cells_were_made": "The learned potential PET-MAD-S 1.6 cooled 6 melts of about 100 atoms (starting temperature 2300 to 2900 K) at 64 to 80 K/ps, with its pressure corrected to DFT's, to 45% of their starting temperature, and then to 300 K in a few ps. VASP, in r²SCAN at one k-point, without spin, then relaxed each glass's atoms and volume at 0 K. So fast a quench leaves more disorder than a real glass has, and the composition may really crystallise or unmix.", "cell": "Number 5 of 6. One cell's values scatter about the glass's.", "atoms_in_the_cell": {"Al": 28, "B": 12, "Ni": 49, "Si": 9}, "structure": {"method": "A learned potential's quench, relaxed in r²SCAN by VASP.", "cubic_cell_side_angstrom": 10.352, "positions_angstrom": {"Al": [[3.17, 3.29, 9.91], [0.83, 5.85, 0.3], [8.6, 9.96, 7.5], [9.91, 2.56, 1.37], [1.89, 8.92, 9.52], [7.8, 3.15, 2.97], [4.43, 6.34, 3.21], [3.78, 6.08, 10.22], [2.34, 0.23, 3.29], [9.53, 6.93, 2.58], [0.27, 4.59, 3.42], [6.85, 10.25, 3.58], [5.36, 7.04, 7.75], [4.22, 0.21, 10.19], [8.82, 4.63, 9.46], [7.17, 3.62, 5.62], [0.54, 1.68, 5.84], [1.64, 4.69, 7.92], [6.9, 5.38, 1.64], [3.2, 8.59, 6.85], [3.18, 6.1, 5.81], [3.0, 3.88, 3.47], [7.39, 2.29, 7.92], [3.8, 3.58, 6.27], [9.71, 5.22, 6.1], [5.84, 4.0, 9.8], [8.02, 7.09, 8.37], [6.98, 7.34, 3.63]], "B": [[5.71, 3.65, 7.36], [1.94, 0.19, 0.78], [0.97, 8.4, 5.78], [9.68, 8.1, 4.62], [2.67, 5.47, 1.75], [0.3, 1.65, 8.29], [1.47, 1.86, 0.71], [6.25, 1.72, 10.21], [0.93, 8.14, 7.69], [1.1, 6.72, 6.72], [6.18, 0.44, 9.04], [9.22, 2.26, 9.26]], "Ni": [[3.19, 1.93, 1.75], [5.51, 1.79, 6.19], [1.61, 3.83, 1.43], [4.84, 2.06, 8.55], [3.03, 9.03, 1.51], [7.3, 7.97, 1.48], [1.98, 2.48, 7.45], [8.9, 9.19, 3.07], [1.07, 2.3, 3.44], [5.52, 5.29, 6.1], [6.73, 8.88, 9.37], [4.48, 10.33, 4.72], [4.99, 9.85, 7.82], [8.03, 0.69, 9.65], [2.34, 1.09, 9.3], [0.08, 0.57, 9.95], [6.28, 6.45, 9.95], [2.99, 1.92, 4.96], [0.89, 6.59, 4.7], [0.57, 8.37, 1.1], [5.09, 8.62, 2.98], [4.36, 4.43, 1.52], [3.14, 8.1, 4.35], [0.31, 0.34, 2.0], [9.36, 3.16, 4.9], [5.74, 4.36, 3.59], [7.84, 8.79, 5.31], [0.88, 8.77, 3.58], [8.95, 6.87, 0.19], [1.51, 4.03, 5.43], [8.19, 1.0, 1.89], [9.89, 9.92, 5.41], [0.88, 10.23, 7.58], [7.98, 1.16, 5.67], [10.29, 6.26, 8.41], [9.2, 4.77, 1.55], [5.36, 7.91, 5.47], [2.01, 10.06, 5.5], [9.52, 7.62, 6.58], [7.78, 2.92, 0.37], [4.13, 8.24, 9.34], [6.3, 10.31, 0.98], [5.81, 2.32, 1.79], [9.72, 3.26, 7.49], [9.81, 8.67, 9.04], [0.7, 3.14, 9.6], [2.47, 6.82, 8.26], [8.17, 5.29, 4.06], [4.22, 4.84, 8.21]], "Si": [[9.42, 1.13, 3.78], [5.22, 8.16, 0.84], [6.27, 10.02, 6.1], [5.08, 2.26, 4.01], [1.99, 7.16, 2.55], [8.88, 9.4, 0.72], [3.41, 0.83, 6.96], [7.4, 6.59, 5.91], [4.66, 0.38, 2.4]]}}, "density": {"method": "The volume that VASP's r²SCAN gave after the learned potential's quench.", "known_error": "Against 31 measured amorphous metals it was 3% high on average, and its root-mean-square error in a change was 9%.", "g_per_cm3": 6.01}, "resistivity": {"method": "Calculated by the Kubo–Greenwood formula, in r²SCAN without spin, by our plane-wave PAW DFT code, at 500 eV on a shifted 3×3×3 mesh. The formula's delta function is broadened to a half-width of 0.1 eV at 1/e of its height. The conductivity is averaged over the axes. The structure is VASP's relaxed one, with no thermal motion, so the temperature enters only by the Fermi function. Spin–orbit coupling, localisation beyond the cell, and a real sample's impurities, voids and surfaces are left out.", "known_error": "It narrowly missed our bar on 93 measured amorphous metals with under 40% of Mn, Fe and Co. It was about 10% low on average, and the root-mean-square error of the logarithm was 26% (32% among films), against 53% for one constant. By a split made afterwards, the 71 that are based on transition metals give 21% against 28%, with 83% of clearly different pairs in the right order, where our bar is 85%. All ten that measure over 300 µΩ cm came out at 0.4 to 0.7 of that. Only one of the 93 held nitrogen, and none was a boride or phosphide of an early transition metal.", "at_300_k_microohm_cm": 194.0, "at_other_broadenings_microohm_cm": {"0.05 eV": 231.0, "0.2 eV": 178.0, "0.4 eV": 167.0}, "notes_on_the_results": {"cautions": ["Among the checked alloys that were calculated at 100 to 200 µΩ cm, one constant did as well as this method (22%), so a small difference from another such alloy may not be real."]}}, "density_of_states": {"method": "Our sums over the same levels, in r²SCAN without spin, by our plane-wave PAW DFT code, each broadened by exp(−x²/s²) with s = 0.15 eV, and counting both spins.", "known_error": "It wasn't checked against measurements. A measured Sommerfeld coefficient is larger than the bare one, by the electrons' coupling to vibrations and spins.", "at_the_fermi_level_per_ev_and_atom": 0.33}, "run_times": ["r²SCAN ground state and Kubo–Greenwood sums in our DFT code (98 atoms): 134 s on 16 vCPUs (AMD EPYC)."]}